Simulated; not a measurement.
{"formula": "Nb3Ag", "space_group": "Cmmm", "property": "optical response and colour of a metal", "method": {"name": "r²SCAN", "program": "dft", "known_error": "In our tests on 21 metals, its reflectance near 633 nm missed the measured one by 4 percentage points in the median, but by 19 to 28 in copper, TiN and AuAl₂, and in an earlier test by 38 in VN."}, "notes": ["The spectrum is that of independent particles, without local fields or spin–orbit coupling. The free electrons' damping isn't calculated, but taken as 0.1 eV. The transitions between bands are smeared by 0.1 eV, and their lifetimes, which would smooth peaks and dips, are left out.", "A reflectance is a flat surface's at normal incidence, and the colour is that of its mirror reflection in daylight. They and ε are means over polarisations. The film is free-standing and has that mean ε, and the sunlight is AM1.5G. The sphere is far smaller than the wavelength, and a value for a range is a mean over photon energy.", "r²SCAN puts the filled d bands of Ag too high, so any transitions from them begin too low, in a true metal by some tenths of an eV.", "The lowest plasmon is taken as the first energy at which ε₁ rises through zero with an ε₂ under 2, or under 5 if that zero is sharp. The strongest peak of energy loss can lie far higher. Over 8 eV ε₁ often grazes zero, so the plasmon can be many eV wide, and another zero could have counted. Its energy hasn't been tested against measurement."], "structure": {"cell": {"a": 3.378, "b": 4.41, "c": 9.532}, "sites": [["Nb", "2a", 0, 0, 0], ["Nb", "4l", 0, 0.5, 0.2475], ["Ag", "2d", 0, 0, 0.5]], "relaxed_in": "r²SCAN", "starting_structure": "a guess, made by putting other elements into another crystal's structure, and relaxing or resizing it with learned potentials"}, "values": {"unscreened_plasma_energy_of_free_electrons_eV": 5.69, "least_unscreened_plasma_energy_over_polarisations_eV": 4.2, "polarisation_of_plasmon_and_onset": "along a", "lowest_plasmon_eV": 11.69, "interband_onset_eV": null, "reflectance_percent": {"450 nm": 56, "550 nm": 64, "633 nm": 66, "650 nm": 66}, "permittivity_at_633_nm": {"ε1": -9.9, "ε2": 28}, "interband_ε2": {"0.5 eV": 85, "0.75 eV": 67, "1 eV": 54, "1.25 eV": 49, "1.5 eV": 38, "2 eV": 27, "3 eV": 16, "5 eV": 13}, "plasmonic_quality_−ε1/ε2_at_633_nm": 0.36, "colour_CIELAB": {"L*": 84, "a*": -1, "b*": 6, "C*": 6}, "sunlight_absorbed_by_an_opaque_piece_percent": 32, "daylight_through_a_10_nm_film_percent": 18, "width_of_hyperbolic_range_eV": 0.0, "absorption_of_a_small_sphere_in_water_um2_per_um3": {"400 to 700 nm": 13, "700 to 1350 nm": 3.1}, "mean_interband_ε2_from_800_to_2500_nm": 57}, "ground_state": {"method": "r²SCAN", "program": "dft", "energy_above_hull_meV_per_atom": 66, "magnetic_order": "none"}, "notes_on_the_results": {"notes": ["The free electrons' plasma energy is 5.69 eV (6.5 along a, 6.1 along b and 4.2 along c). The plasmon is given for light polarised along a, where the crystal conducts best. With the transitions between bands, the lowest plasmon lies at 11.69 eV, where that polarisation's ε₁ rises through zero and ε₂, with the free electrons' part, is 1.4.", "For light polarised along a, the ε₂ of the transitions between bands is already over 1 at 0.3 eV, the lowest energy that is looked at, so no onset is given. A clear window, in which it stays under 1 just above the plasmon, is looked for only where the plasmon lies under 5 eV.", "At 633 nm, depending on the polarisation, it reflects 68% along a, 63% along b and 66% along c, a contrast of 6 points by the unrounded values.", "The absorption of a small sphere of it in water has no strong, clear peak between 0.5 and 5 eV, but rises to 43 μm² per μm³ by 5 eV. The sphere's plasmon needs ε₁ near −3.5 and a small ε₂.", "From 0.60 eV to 0.91 eV, ε₁ is negative for one polarisation and positive for another. But to count as hyperbolic it has to be larger in size than ε₂ in both, and no such range is 0.05 eV wide. Within that stretch it comes nearest at 0.70 eV, where ε is −66 + 75i along a, −62 + 94i along b and 7.8 + 68i along c."]}, "run_times": {"this_property": ["r²SCAN single point with independent-particle optics (4 atoms, 1,024 k-points, 67 bands, k·p interpolation between the k-points): 57 s on 4 vCPUs (AMD EPYC)."]}}